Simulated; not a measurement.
{"formula": "Y4N2Te2Se", "space_group": "C2/m", "property": "lattice thermal conductivity", "of": {"temperature_K": 300}, "method": {"name": "harmonic phonons by finite displacements in r²SCAN", "program": "Our DFT code for the forces and phonopy 4.13 for the interpolation, with our own scripts for the force constants and sums", "known_error": "In our tests of r²SCAN, 11 of 136 crystals with a measured structure had an imaginary mode, and in 7 crystals whose lowest mode was at 20i to 73i cm⁻¹, VASP's lay within 9 cm⁻¹ of it."}, "notes": ["Wavevectors q are in the reciprocal axes of the conventional cell.", "The values leave out spin–orbit coupling."], "caution": "The crystal's structure or ground state is in some doubt; see the notes after the results.", "values": {"conductivity_W_per_m_K": null}, "structure": {"cell": {"a": 15.64, "b": 4.013, "c": 7.263, "beta": 106.5}, "sites": [["Y", "4i", 0.2104, 0, 0.1482], ["Y", "4i", 0.446, 0, 0.2262], ["N", "4i", 0.3233, 0, 0.0119], ["Te", "4i", 0.1344, 0, 0.5374], ["Se", "2a", 0, 0, 0]], "relaxed_in": "r²SCAN", "starting_structure": "a calculated one from the Alexandria database"}, "ground_state": {"method": "r²SCAN", "program": "our DFT code", "energy_above_hull_meV_per_atom": 48, "magnetic_order": "none"}, "notes_on_the_results": {"notes": ["No conductivity was calculated, since the Boltzmann equation needs every phonon to be real.", "There are imaginary modes at 1 of the 6 wavevectors that were calculated. The lowest calculated mode is 21i cm⁻¹ at q = (0, 0, 1/2). It has 42% of its kinetic energy on Te, 42% on Y and 12% on Se, and moves the atoms mostly along b. So the crystal would probably distort at 0 K, unless zero-point motion prevents it. Heat can make such a structure stable, which harmonic phonons can't show.", "The remaining notes are on the crystal's structure and ground state.", "Without spin–orbit coupling, a narrow gap in r²SCAN of a compound of Sb, Te, Hg or Tl can be too wide as well as too narrow."]}, "run_times": {"this_property": ["Our DFT code, r²SCAN single point (9 atoms, 288 k-points): 33 s on 4 vCPUs (AMD EPYC).", "Our DFT code, r²SCAN single point, 82 runs: from 11 s (9 atoms, 288 k-points) to 60 s (18 atoms, 144 k-points) on 16 vCPUs, summing to 40 min.", "Our DFT code, r²SCAN DFPT permittivity and Born charges with their ground state (9 atoms, 200 k-points, further k-points of its own for the field's response): 68 s on 16 vCPUs (AMD EPYC).", "phonopy, phonon spectrum and thermal properties from given force constants (9 atoms): 3 s on 4 vCPUs (AMD EPYC).", "phonopy, phonon density of states from given force constants (9 atoms): 2 s on 4 vCPUs (AMD EPYC).", "Together these used 11 vCPU-hours."]}}